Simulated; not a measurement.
{"material": "amorphous Ge₅₁Ta₄₉ oxide", "family": "optical oxide films and glasses", "design": {"base": "Ge", "second": "Ta", "second_percent": 49, "third": null, "third_percent": 0, "fourth": null, "fourth_percent": 0}, "nominal_atomic_percent": {"Ge": 15.72, "O": 69.18, "Ta": 15.1}, "method": "One cell of this glass, which learned potentials quenched from the melt and DFT then relaxed. One cell's values scatter about the glass's. Springs kept the hot anions from pairing. So fast a quench leaves more disorder than a real glass has, and the composition may really crystallise or unmix. VASP then calculated the cells in r²SCAN+rVV10 at one k-point, without spin. A cell counts as relaxed if no force is over 0.15 eV/Å. A learned potential proposes how the ions follow a strain or a field, and directions in which it slides are pinned. That can leave one cell's modulus a fifth too high. The moduli are Voigt's averages, an upper bound. Neighbours are counted within 1.32 times the cation's usual distance to its three nearest anions, and their means are over the cations. The mean bond length averages each kind of bond's median. The formation energy is from the elements' crystals and molecules, whose runs had their own cutoff and k-meshes, with no correction. The electrons' responses are plain r²SCAN's. The spectrum is of independent electrons on a finer mesh, with the empty bands raised by HSE06's shift. Tauc's line is fitted where α is 30,000 to 200,000 per cm, and no gap is given where it ends well below the cells' lowest transitions. The index is at 633 nm, from ε∞ in a finite field, with that spectrum's dispersion.", "check_against_measurements": {"summary": "Against measurements on dense films and bulk glasses of oxides and oxynitrides, this method's mean error, and its root-mean-square error in a change, were: density 1% low and 5% (45 cases); Young's modulus 18% low and 21% (29 cases); index 1% high and 3% (34 cases); dielectric constant κ 3% low and 37% (76 cases); Tauc gap 13% low and 23% (31 cases, and 1 with no value). Over amorphous materials of all sorts, they were 1% high and 2% for 50 bond lengths, and 1% high and 13% for 53 coordination numbers. No formation energy or thermal conductivity was compared.", "properties": {"density": {"bar": "met", "least_change_taken_as_resolved": "12%"}, "Young's modulus": {"bar": "missed, with an error in a change of 21% (23% among films), against a bar of 11% and 64% for predicting no change", "least_change_taken_as_resolved": "26%"}, "refractive index": {"bar": "missed, with an error in a change of 4.1% among films, against a bar of 3.5% and 19% for predicting no change", "least_change_taken_as_resolved": "7%"}, "dielectric constant κ": {"bar": "missed, with an error in a change of 37% (45% among films), against a bar of 15% and 90% for predicting no change", "least_change_taken_as_resolved": "57%"}, "Tauc gap": {"bar": "missed, with an error in a change of 23%, against a bar of 9% and 39% for predicting no change", "least_change_taken_as_resolved": "26%"}, "mean bond length": {"bar": "missed, with an error in a change of 2.7% among films, against a bar of 2% and 22% for predicting no change", "least_change_taken_as_resolved": "4%"}, "mean coordination number": {"bar": "missed, with an error in a change of 13% (15% among films), against a bar of 10% and 69% for predicting no change", "least_change_taken_as_resolved": "17%"}}}, "atoms_in_the_cell": {"Ge": 16, "O": 67, "Ta": 14}, "density_g_per_cm3": 5.854, "youngs_modulus_gpa": 76.56, "mean_coordination": 4.9, "mean_bond_length_angstrom": 1.866, "formation_energy_ev_per_atom": -2.358, "bulk_modulus_gpa": 53.204, "shear_modulus_gpa": 30.377, "failures": [], "structure_from_the_learned_potential": {"cubic_cell_side_angstrom": 11.227, "positions_angstrom": {"Ge": [[10.577, 0.896, 10.306], [9.098, 7.402, 2.78], [2.412, 1.345, 11.049], [7.814, 9.51, 6.12], [1.502, 6.627, 3.994], [5.162, 3.268, 10.348], [7.866, 3.058, 4.868], [7.756, 1.366, 11.052], [6.234, 2.831, 2.204], [3.504, 9.887, 9.715], [3.474, 4.298, 4.391], [4.016, 1.115, 3.983], [10.662, 3.036, 5.959], [10.572, 10.351, 3.323], [11.224, 5.253, 1.676], [6.624, 6.058, 11.18]], "O": [[0.254, 3.642, 7.475], [5.61, 7.727, 2.749], [9.323, 2.072, 10.642], [1.991, 5.106, 4.708], [4.462, 5.216, 3.288], [10.638, 10.803, 0.197], [10.973, 0.888, 2.856], [0.457, 3.624, 2.143], [3.725, 10.639, 8.159], [8.22, 8.204, 1.453], [3.386, 2.597, 10.268], [5.803, 7.587, 0.022], [9.437, 6.022, 6.706], [5.091, 3.473, 8.521], [4.354, 6.133, 7.514], [1.219, 6.346, 2.289], [10.995, 5.405, 11.17], [5.656, 1.522, 3.273], [4.206, 1.128, 5.735], [8.221, 5.963, 10.478], [3.464, 9.073, 1.783], [7.925, 6.828, 4.018], [6.872, 3.224, 6.27], [2.768, 7.8, 4.067], [9.791, 1.706, 6.579], [5.457, 5.025, 10.408], [7.522, 1.749, 1.572], [8.967, 10.65, 2.375], [0.697, 2.718, 4.827], [8.094, 1.46, 4.24], [6.69, 8.255, 6.618], [1.611, 7.0, 7.093], [4.834, 9.97, 10.79], [11.035, 9.22, 7.191], [6.969, 3.863, 3.471], [8.833, 8.525, 9.941], [9.395, 3.906, 5.059], [10.616, 8.081, 0.356], [3.225, 2.771, 3.544], [4.385, 10.648, 3.568], [6.226, 5.713, 5.28], [1.028, 0.439, 6.724], [6.994, 5.694, 7.666], [2.291, 10.948, 10.449], [2.775, 9.882, 5.585], [10.808, 6.881, 8.717], [10.516, 0.231, 8.758], [2.295, 4.937, 9.061], [9.696, 5.812, 2.348], [6.806, 5.472, 1.61], [9.054, 8.23, 5.962], [4.19, 3.962, 5.905], [6.323, 10.372, 1.833], [7.948, 10.883, 10.911], [5.066, 3.139, 0.999], [10.186, 8.58, 3.334], [8.443, 10.696, 7.156], [1.006, 9.832, 2.918], [2.251, 0.586, 3.946], [3.02, 8.211, 9.415], [0.139, 7.002, 5.003], [6.462, 2.059, 10.158], [10.255, 10.683, 5.003], [7.217, 10.086, 4.563], [0.87, 2.016, 10.171], [2.191, 1.475, 1.479], [2.641, 2.171, 7.68]], "Ta": [[6.152, 6.064, 3.298], [9.161, 9.461, 0.261], [1.62, 3.199, 8.668], [10.384, 11.084, 6.877], [10.823, 7.417, 6.775], [2.865, 0.15, 6.655], [5.615, 4.462, 7.064], [9.94, 6.825, 10.34], [1.124, 2.052, 3.075], [2.728, 9.646, 3.58], [2.845, 6.629, 8.353], [7.715, 6.654, 6.201], [5.218, 8.984, 1.21], [7.368, 0.055, 3.156]]}}, "structure_relaxed_by_dft": {"cubic_cell_side_angstrom": 11.058, "positions_angstrom": {"Ge": [[10.391, 0.82, 10.211], [9.039, 7.199, 2.612], [2.309, 1.308, 0.021], [7.775, 9.211, 6.023], [1.32, 6.547, 3.752], [5.011, 3.14, 10.207], [7.598, 3.048, 4.94], [7.518, 1.149, 10.874], [6.203, 2.872, 2.144], [3.431, 9.833, 9.556], [3.38, 4.375, 4.315], [3.961, 1.233, 3.953], [10.325, 3.166, 6.102], [10.386, 10.214, 3.221], [0.03, 5.125, 1.355], [6.616, 5.929, 10.939]], "O": [[0.074, 3.695, 7.597], [5.67, 7.67, 2.7], [9.051, 1.916, 10.436], [1.791, 4.992, 4.393], [4.42, 5.249, 3.251], [10.483, 10.487, 0.209], [10.764, 0.934, 2.839], [0.526, 3.537, 1.943], [3.539, 10.642, 8.024], [8.111, 8.004, 1.291], [3.189, 2.604, 10.245], [5.754, 7.442, 10.99], [9.448, 6.262, 7.516], [4.821, 3.266, 8.4], [4.326, 6.087, 7.633], [1.173, 6.291, 2.013], [10.9, 5.081, 10.657], [5.616, 1.629, 3.298], [4.199, 1.231, 5.706], [8.219, 5.826, 10.245], [3.48, 8.93, 1.743], [7.954, 6.663, 3.935], [6.462, 3.034, 6.216], [2.633, 7.663, 3.923], [9.44, 1.75, 6.53], [5.546, 4.834, 10.124], [7.427, 1.708, 1.535], [8.777, 10.491, 2.387], [0.345, 2.876, 4.777], [8.042, 1.529, 4.221], [6.713, 7.902, 6.577], [1.859, 7.025, 6.572], [4.823, 9.891, 10.56], [11.024, 9.164, 7.054], [6.935, 3.879, 3.44], [8.922, 8.303, 9.405], [8.929, 4.181, 5.487], [10.455, 7.622, 0.105], [3.161, 2.833, 3.494], [4.308, 10.611, 3.492], [6.232, 5.587, 5.264], [0.879, 0.576, 6.437], [7.018, 5.385, 7.623], [2.201, 10.777, 10.396], [2.764, 9.717, 5.535], [0.491, 6.857, 8.592], [10.465, 0.222, 8.63], [2.303, 4.881, 8.925], [9.58, 5.596, 2.136], [6.733, 5.342, 1.552], [9.057, 7.96, 5.833], [3.928, 4.105, 5.905], [6.215, 10.316, 1.801], [7.815, 10.502, 10.68], [4.943, 3.121, 1.012], [10.202, 8.406, 2.964], [8.31, 10.387, 7.135], [1.04, 9.826, 2.878], [2.172, 0.725, 4.179], [2.94, 8.179, 9.257], [11.027, 6.777, 4.851], [6.15, 1.767, 10.031], [9.948, 10.429, 4.909], [7.05, 9.893, 4.574], [0.757, 1.982, 10.271], [2.236, 1.304, 1.699], [2.397, 2.16, 7.638]], "Ta": [[6.161, 5.991, 3.277], [9.11, 9.093, 0.023], [1.518, 3.203, 8.752], [10.161, 10.997, 6.752], [10.92, 7.388, 6.696], [2.74, 0.29, 6.467], [5.385, 4.431, 7.096], [9.924, 6.54, 9.688], [1.044, 2.124, 3.149], [2.714, 9.531, 3.565], [2.651, 6.644, 8.193], [7.792, 6.366, 6.22], [5.211, 8.866, 1.132], [7.229, 0.091, 3.192]]}}, "run_times": ["melt and quench on the learned potential PET-MAD-S 1.6 (with VASP's single points, to correct its pressure), 6 runs (97 to 104 atoms): 8,005 to 14,475 s each on 4 vCPUs (AMD EPYC, Intel Xeon).", "r²SCAN+rVV10 relaxation in VASP, 6 runs (97 to 104 atoms): 1,177 to 3,956 s each on 16 vCPUs (AMD EPYC, Intel Xeon).", "r²SCAN response to a field in VASP, 4 runs (97 to 104 atoms): 1,537 to 3,953 s each on 16 vCPUs (AMD EPYC, Intel Xeon).", "r²SCAN response to a field in VASP (again, by damped steps, as the Born charges had missed their sum rule) (104 atoms): 3,497 s on 16 vCPUs (AMD EPYC).", "r²SCAN+rVV10 force constants in VASP, 4 runs (97 to 104 atoms): 875 to 1,981 s each on 16 vCPUs (AMD EPYC).", "r²SCAN+rVV10 elastic constants in VASP, 5 runs (97 to 104 atoms): 1,348 to 2,736 s each on 16 vCPUs (AMD EPYC, Intel Xeon).", "HSE06 levels in VASP, 4 runs (97 to 104 atoms): 273 to 478 s each on 16 vCPUs (AMD EPYC, Intel Xeon).", "r²SCAN optical spectrum in VASP, 4 runs (97 to 104 atoms): 493 to 1,170 s each on 16 vCPUs (AMD EPYC).", "r²SCAN+rVV10 elastic constants in VASP, with no result: 1,988 s on 16 vCPUs (AMD EPYC)."]}